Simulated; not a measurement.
{"formula": "CuGeSbO5", "space_group": "C2/c", "property": "band gap under pressure", "method": {"name": "r²SCAN, from cells of slightly less and more volume with the shape and atoms relaxed, at 0 K", "program": "dft", "known_error": "In our tests of r²SCAN on nine mostly stiff crystals without moments, the gap's dE/d ln V was on average 1.0 eV from the measured one and its dE/dP 7 meV per GPa, though a soft crystal's error per GPa can be many times that."}, "notes": ["The slopes leave out spin–orbit coupling, which can change them.", "The remaining notes are on the crystal's structure and ground state.", "r²SCAN binds monovalent Cu in oxides too weakly against divalent Cu and the metal, by about 0.1 eV for each Cu atom in our test against measurement. So it makes Cu₂O unstable against CuO and Cu, though the real one is stable.", "r²SCAN puts Cu's and Ag's filled d levels too high, so such a compound's gap is typically 0.8 to 1.5 eV too narrow, and can close."], "values": {"gap_slope_with_pressure_meV_per_GPa": 13.2, "gap_slope_with_log_volume_eV": -1.55, "least_direct_gap_slope_with_log_volume_eV": -2.57, "hydrostatic_bulk_modulus_GPa": 118}, "structure": {"cell": {"a": 6.121, "b": 9.282, "c": 7.301, "beta": 113.44}, "sites": [["Cu", "4e", 0, 0.3143, 0.25], ["Ge", "4e", 0, 0.7017, 0.25], ["Sb", "4a", 0, 0, 0], ["O", "4e", 0, 0.0811, 0.25], ["O", "8f", 0.1543, 0.1835, 0.6435], ["O", "8f", 0.1876, 0.4085, 0.9419]], "relaxed_in": "r²SCAN", "starting_structure": "a calculated one from the Alexandria database"}, "ground_state": {"method": "r²SCAN", "program": "dft", "energy_above_hull_meV_per_atom": 86, "band_gap_eV": 0.07, "band_gap_with_spin_orbit_eV": 0.07, "magnetic_order": "none"}, "notes_on_the_results": {"notes": ["With 1% less and more volume (steps of 0.01 in ln V), and the shape and atoms relaxed, the pressure changes by +1.21 and −1.15 GPa, which is a bulk modulus of 118 GPa. Each 1% of volume changes a by 0.41%, b by 0.35% and c by 0.41%, and the angles too.", "The r²SCAN gap changes by +16 meV when squeezed and by −15 meV when stretched, so dE/d ln V is −1.55 eV and dE/dP is 13.2 meV per GPa.", "The least direct gap changes by +26 meV when squeezed and by −25 meV when stretched, so its dE/d ln V is −2.57 eV and its dE/dP is 21.8 meV per GPa."]}, "run_times": {"this_property": ["r²SCAN relaxation in a fixed cell, 9 runs (16 atoms, 567 k-points): from 15 s (2 steps) to 94 s (5 steps) on 16 vCPUs, summing to 7.2 min.", "r²SCAN single point with band energies, 3 runs (16 atoms, 294 k-points): from 33 s (bands at 370 k-points) to 38 s (bands at 380 k-points) on 16 vCPUs (Intel Xeon), summing to 1.8 min.", "Together these used 2.4 vCPU-hours."]}}